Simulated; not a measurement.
{"formula": "MgZrPt2Bi2", "space_group": "I-42d", "property": "lattice thermal conductivity", "of": {"temperature_K": 300}, "method": {"name": "the phonons' Boltzmann equation with three-phonon, four-phonon and isotope scattering but none by electrons, and wave-like tunnelling between branches, on forces from r²SCAN", "program": "The DFT code, phono3py 4.13 and FourPhonon 1.3, with our own scripts for the force constants", "known_error": "In our test of r²SCAN near 300 K on 44 crystals that are bonded in three dimensions, it lay typically 13% above single crystals' measured values and 50% above polycrystals', and one in ten was off by a factor of 2. None of those was a metal or a magnet, or held hydrogen."}, "notes": ["The crystal is taken as perfectly ordered, and any mixing of its elements on one kind of site, as in a solid solution, would usually lower the conductivity, and greatly if their masses differ widely.", "The conductivity is a mean over directions, for the perfect lattice as it is at 0 K, whether or not that survives to this temperature.", "The force constants were fitted to the forces in 118 randomly displaced supercells, without the long-range forces of Born charges, which need a gap.", "In r²SCAN the crystal has no gap, or one of under 0.1 eV. Heat that electrons carry, which is most of a good metal's, is left out, and so is their scattering of phonons. In our test, InAs, InSb and black phosphorus, whose calculated gaps are under 0.1 eV, came within 13% of their measured conductivities. Cu, TiC and θ-TaN came within 15% of the lattice's part in published calculations that have that scattering, but W was 4 times as high. Al was about 2 to 3.5 times as high as published even without it. TiN, HfN, TaC and NbC, which were checked for their high values, were 4 to 9 times as high as published lattice parts.", "The strongest bonds set the cubic forces' share, which says little of a loosely held atom.", "The carriers' medians are weighted by the heat that each mode carries, and that of the free path needn't be the product of the other two. These medians follow whichever modes still carry the heat, so more scattering can raise them.", "Branches are counted from the lowest at each wavevector.", "The phonons' mesh has 810 wavevectors, and a listed mode's share of the heat is that of all its equivalent wavevectors together. The modes nearest Γ also stand for the longer waves that the mesh misses, so their shares, and those of the lowest frequencies, depend on the mesh.", "Tunnelling between branches is in the conductivity, and is left out of the shares of the heat and of the medians.", "The heat capacity and the diffusivity too are the vibrations' alone.", "The supercells' electrons are smeared by 0.2 eV, which weakens any anomaly that comes from the Fermi surface.", "Wavevectors q are in the reciprocal axes of the conventional cell.", "The vibrations are calculated without spin–orbit coupling, which can shift them with such heavy atoms."], "caution": "The crystal's structure or ground state is in some doubt; see the notes after the results.", "values": {"conductivity_W_per_m_K": 4.8, "conductivity_by_axis_W_per_m_K": {"a": 4.9, "b": 4.9, "c": 4.6}, "isotopically_pure_conductivity_W_per_m_K": 4.9, "conductivity_in_100_nm_grains_W_per_m_K": 2.8, "conductivity_by_axis_within_one_100_nm_grain_W_per_m_K": {"a": 2.9, "b": 2.9, "c": 2.5}, "frequency_below_which_heat_is_carried_in_100_nm_grains_cm-1": {"50%": 46, "90%": 86}, "percent_of_heat_by_the_lowest_three_branches_in_100_nm_grains": 71, "lattice_thermal_diffusivity_mm2_per_s": 2.8, "isochoric_heat_capacity_MJ_per_m3_K": 1.75, "heat_carriers": {"median_free_path_nm": 72, "median_speed_km_per_s": 1.8, "median_lifetime_ps": 38, "percent_of_heat_capacity_that_carries_half_the_heat": 1.0}, "frequency_below_which_heat_is_carried_cm-1": {"50%": 39, "90%": 73}, "percent_of_heat_by_frequency_cm-1": {"0 to 20": 15, "20 to 30": 18, "30 to 40": 19, "40 to 50": 24, "50 to 60": 9, "60 to 70": 6, "70 to 80": 4, "80 to 90": 2, "90 to 100": 1, "over 100": 4}, "percent_of_heat_by_branch": {"1": 28, "2": 24, "3": 30, "4": 3, "5": 2, "6": 1, "7 to 36": 12}, "modes_that_carry_the_most_heat": [{"branch": 3, "at": "q = (1/9, 0, 0)", "equivalent_wavevectors": 4, "frequency_cm-1": 21, "speed_km_per_s": 3.7, "lifetime_ps": 100, "percent_of_heat": 4.2}, {"branch": 3, "at": "q = (1/9, 0, 1/5)", "equivalent_wavevectors": 8, "frequency_cm-1": 29, "speed_km_per_s": 3.6, "lifetime_ps": 63, "percent_of_heat": 4.1}, {"branch": 1, "at": "q = (1/9, 0, 1/5)", "equivalent_wavevectors": 8, "frequency_cm-1": 14, "speed_km_per_s": 1.9, "lifetime_ps": 150, "percent_of_heat": 2.6}, {"branch": 3, "at": "q = (1/9, 1/9, 1/5)", "equivalent_wavevectors": 8, "frequency_cm-1": 36, "speed_km_per_s": 3.6, "lifetime_ps": 43, "percent_of_heat": 2.4}, {"branch": 3, "at": "q = (0, 0, 1/5)", "equivalent_wavevectors": 2, "frequency_cm-1": 19, "speed_km_per_s": 3.7, "lifetime_ps": 130, "percent_of_heat": 2.4}, {"branch": 3, "at": "q = (2/9, 1/9, 1/5)", "equivalent_wavevectors": 16, "frequency_cm-1": 50, "speed_km_per_s": 3.1, "lifetime_ps": 30, "percent_of_heat": 2.2}, {"branch": 3, "at": "q = (1/9, 1/9, 0)", "equivalent_wavevectors": 4, "frequency_cm-1": 30, "speed_km_per_s": 3.6, "lifetime_ps": 58, "percent_of_heat": 1.9}, {"branch": 3, "at": "q = (1/9, 0, 2/5)", "equivalent_wavevectors": 8, "frequency_cm-1": 43, "speed_km_per_s": 3.3, "lifetime_ps": 42, "percent_of_heat": 1.8}], "heat_capacity_weighted_anharmonic_linewidth_percent_of_frequency": 0.84, "cubic_forces_at_classical_thermal_displacements_percent_of_harmonic": 16, "four_phonon_percent_of_heat_carrying_phonons_scattering": 8, "tunnelling_percent_of_conductivity": 2}, "structure": {"cell": {"a": 6.49, "c": 13.005}, "sites": [["Mg", "4a", 0, 0, 0], ["Zr", "4b", 0, 0, 0.5], ["Pt", "8d", 0.2659, 0.25, 0.125], ["Bi", "8c", 0, 0, 0.2433]], "relaxed_in": "r²SCAN", "starting_structure": "a calculated one from the Open Quantum Materials Database"}, "ground_state": {"method": "r²SCAN", "program": "dft", "energy_above_hull_meV_per_atom": 0, "magnetic_order": "none"}, "notes_on_the_results": {"notes": ["The conductivity would be 8% higher without four-phonon scattering, and unchanged in the relaxation-time approximation.", "Our own correction for the longest sound waves, which phono3py's mesh samples poorly, gives 11% of the conductivity.", "The grains' walls are taken to scatter every phonon. The conductivity in grains includes 0.11 W/(m K) of tunnelling, which was calculated again with the walls' scattering added to the modes' widths. The values by axis within one grain include tunnelling.", "By the fitted force constants, the lowest optical mode at Γ is 64 cm⁻¹, moving the atoms mostly perpendicular to c, with 57% of its kinetic energy on Bi and 40% on Pt; and the lowest mode of the waves that double the cell, at the zone-boundary point q = (0, 0, 1), is 43 cm⁻¹, moving the atoms mostly perpendicular to c, with 48% of its kinetic energy on Bi and 44% on Pt. A mode can be low because its atoms are heavy, so these shares needn't show which atom is held most loosely.", "A separate calculation of its harmonic spectrum, by frozen waves, found no imaginary mode at its own wavevectors.", "The remaining notes are on the crystal's structure and ground state.", "The ground state's bands, in r²SCAN, touch or overlap only slightly, and that functional can close a real gap."]}, "run_times": {"this_property": ["Drawing of randomly displaced supercells: 2 s on 4 vCPUs (Intel Xeon).", "r²SCAN single point, 122 runs: from 15 s (36 atoms, 16 k-points) to 1.7 min (60 atoms, 60 k-points) on 16 vCPUs (AMD EPYC), summing to 66 min.", "phono3py and FourPhonon, phonon Boltzmann transport with three-phonon scattering and randomly sampled four-phonon processes, after a fit of force constants to given forces (12 atoms, 810 three-phonon q-points): 3.4 min on 16 vCPUs (AMD EPYC).", "Together these used 18 vCPU-hours."]}}